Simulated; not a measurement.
{"formula": "SrIn2Bi", "space_group": "P4/mmm", "property": "optical response and colour of a metal", "method": {"name": "r²SCAN+rVV10", "program": "dft", "known_error": "In our tests on 21 metals, its reflectance near 633 nm missed the measured one by 4 percentage points in the median, but by 19 to 28 in copper, TiN and AuAl₂, and in an earlier test by 38 in VN."}, "notes": ["The spectrum is that of independent particles, without local fields or spin–orbit coupling. The free electrons' damping isn't calculated, but taken as 0.1 eV. The transitions between bands are smeared by 0.1 eV, and their lifetimes, which would smooth peaks and dips, are left out.", "A reflectance is a flat surface's at normal incidence, and the colour is that of its mirror reflection in daylight. They and ε are means over polarisations. The film is free-standing and has that mean ε, and the sunlight is AM1.5G. The sphere is far smaller than the wavelength, and a value for a range is a mean over photon energy. The dip is the lowest clear local minimum from 390 to 750 nm, and its place is only rough.", "The lowest plasmon is taken as the first energy at which ε₁ rises through zero with an ε₂ under 2, or under 5 if that zero is sharp. The strongest peak of energy loss can lie far higher. Over 8 eV ε₁ often grazes zero, so the plasmon can be many eV wide, and another zero could have counted. Its energy hasn't been tested against measurement."], "values": {"unscreened_plasma_energy_of_free_electrons_eV": 5.95, "least_unscreened_plasma_energy_over_polarisations_eV": 5.79, "polarisation_of_plasmon_and_onset": "none, as they are those of the mean ε", "lowest_plasmon_eV": 11.35, "interband_onset_eV": null, "reflectance_percent": {"450 nm": 67, "550 nm": 69, "633 nm": 73, "650 nm": 74}, "permittivity_at_633_nm": {"ε1": -15, "ε2": 15}, "dip_in_reflectance": {"wavelength_nm": 440, "reflectance_percent": 67}, "interband_ε2": {"0.5 eV": 103, "0.75 eV": 81, "1 eV": 51, "1.25 eV": 28, "1.5 eV": 24, "2 eV": 14, "3 eV": 8.3, "5 eV": 4.2}, "plasmonic_quality_−ε1/ε2_at_633_nm": 1.0, "colour_CIELAB": {"L*": 87, "a*": 1, "b*": 1, "C*": 2}, "sunlight_absorbed_by_an_opaque_piece_percent": 24, "daylight_through_a_10_nm_film_percent": 25, "width_of_hyperbolic_range_eV": 0.0, "absorption_of_a_small_sphere_in_water_um2_per_um3": {"400 to 700 nm": 15, "700 to 1350 nm": 2.8}, "mean_interband_ε2_from_800_to_2500_nm": 53}, "structure": {"cell": {"a": 4.782, "c": 5.148}, "sites": [["Sr", "1a", 0, 0, 0], ["In", "2e", 0, 0.5, 0.5], ["Bi", "1c", 0.5, 0.5, 0]], "relaxed_in": "r²SCAN+rVV10", "starting_structure": "a calculated one from the Alexandria database"}, "ground_state": {"method": "r²SCAN+rVV10", "program": "dft", "energy_above_hull_meV_per_atom": 63, "magnetic_order": "none"}, "notes_on_the_results": {"notes": ["The free electrons' plasma energy is 5.95 eV (5.8 across c and 6.3 along c). With the transitions between bands, the lowest plasmon lies at 11.35 eV, where the mean ε₁ rises through zero and ε₂, with the free electrons' part, is 0.41.", "The mean ε₂ of the transitions between bands is already over 1 at 0.3 eV, the lowest energy that is looked at, so no onset is given. A clear window, in which it stays under 1 just above the plasmon, is looked for only where the plasmon lies under 5 eV.", "At 633 nm, depending on the polarisation, it reflects 74% across c and 71% along c, a contrast of 4 points by the unrounded values.", "The absorption of a small sphere of it in water has no strong, clear peak between 0.5 and 5 eV, but rises to 119 μm² per μm³ by 5 eV. The sphere's plasmon needs ε₁ near −3.5 and a small ε₂."]}, "run_times": {"this_property": ["r²SCAN+rVV10 single point with independent-particle optics (4 atoms, 490 k-points, 245-point k-mesh for the optics, 65 bands, k·p interpolation between the k-points): 40 s on 4 vCPUs (AMD EPYC)."]}}